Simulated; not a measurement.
{"material": "amorphous La₀.₈Y₀.₂O₁.₀₉N₀.₂₇ on monolayer MoSe₂", "family": "amorphous insulators on monolayer channels", "design": {"channel": "MoSe2", "host": "La", "guest": "Y", "share": 0.2, "nitrogen": 0.2}, "what": "one periodic stack of amorphous La₀.₈Y₀.₂O₁.₀₉N₀.₂₇ and monolayer MoSe₂, with two interfaces", "formula": "La36Mo12Y9H8N13O52Se24", "method": "A stack is periodic, with one perfect trigonal prismatic sheet of 12 formula units between the two faces of a film of the insulator. The film was melted and quenched alone by the learned potential PET-MAD, with every mass set to 25 u, and four hydrogens on each face, which extra anions balance (two H₂O in an oxide). Restraints kept it within 21 Å, the anions apart, and each hydrogen on an anion near its face. That potential, with D3's dispersion, laid the sheet on the film and set the stack's height. Then r²SCAN+rVV10 relaxed its atoms for up to about eight steps at Γ, and r²SCAN at one other k-point lined up the sheet and the film's middle by the potentials at their atoms. The insulator's edges are medians over 6 cells of the glass alone, which PET-MAD quenched and r²SCAN relaxed. They are from PBE0 with 1/ε∞ of exact exchange, in one snapshot of PET-MAD's zero-point and 300 K vibrations. The sheet is cut from the 2H crystal, as r²SCAN+rVV10 relaxes that. Its edges are the free sheet's in HSE06, each moved as spin–orbit coupling moves r²SCAN's. The code is our DFT code, but for the crystal, the spin–orbit shifts and the glass's ε∞, which are VASP's.", "check_against_measurements": {"summary": "This method failed its check, against 20 barriers for holes by photoemission on MoS₂ and WS₂ of one or more layers. A change of insulator was 1.31 eV off (root mean square), where 0.5 was allowed and predicting no change gives 1.28. The values were 1.0 eV off, and the worst, one each of TiO₂ and ZnO, 2.5 eV. Three changes of channel on silica were 0.95 eV off, against 0.57. Six conduction edges by internal photoemission were from 0.4 eV too low to 1.4 eV too high. These figures are from before hydrogen was tethered to the anions in the melt. The channel's gap, which the barrier for electrons subtracts, is unchecked, as are the density, the permittivity and the bonds.", "properties": {}}, "caveats": ["The barriers rest on the dipoles of the film's faces, which the potential and the assumed amount of hydrogen set, and the standard errors leave that out. The potential feels no long-range field, and nothing keeps a film unpolarised. So a stack's barriers are for the film's middle, between faces whose own can differ by 2 eV. An insulator that is grown on a sheet may meet it quite differently, and its screening of the sheet's gap isn't included.", "A stack has a gap if r²SCAN gives it over 0.3 eV at its one k-point. The others are averaged in, and the mean is unsound if they are the majority.", "By our own rule, a cell is partly crystallised if its cations' strongest Bragg peak is over half a perfect crystal's. Glassy ones have 0.15 to 0.4 of it, and some lie between.", "The hybrid's gaps of these glasses can miss those of real films by about 2 eV either way. Silica's is 9.9 eV against a measured 8.9 (Afanas'ev and Stesmans, 2000).", "The quick quench leaves defects in some films, such as molecules of water, or silicon with under four anions."], "this_stack": {"electron_barrier_ev": null, "hole_barrier_ev": null, "r2scan_gap_at_one_k_point_ev": 0.076}, "mean_of_all_stacks": {"electron_barrier_ev": null, "hole_barrier_ev": null, "percent_with_a_gap": 6.25}, "partly_crystallised": false, "strongest_bragg_peak_of_the_cations": 0.251, "closest_pair_across_without_hydrogen": {"atoms": "Se–N", "angstrom": 2.94}, "hydrogens_on_no_anion": 0, "oxygens_with_two_or_more_hydrogens": 0, "quench_ps": 15.0, "structure_from_learned_potential": {"lattice_angstrom": [[11.46, 0.0, 0.0], [-5.73, 9.924, 0.0], [0.0, 0.0, 25.685]], "sites_fractional": [["Mo", 0.1667, 0.6553, 0.0529], ["Se", 0.8351, 0.3238, 0.9864], ["Se", 0.8325, 0.3211, 0.1155], ["Mo", 0.333, 0.9879, 0.0519], ["Se", 0.9986, 0.6564, 0.9898], ["Se", 0.9987, 0.6547, 0.1172], ["Mo", 0.1647, 0.155, 0.0525], ["Se", 0.8336, 0.8191, 0.9866], ["Se", 0.8312, 0.8218, 0.1166], ["Mo", 0.3334, 0.4895, 0.0527], ["Se", 0.0009, 0.1564, 0.9868], ["Se", 0.9967, 0.1532, 0.1157], ["Mo", 0.4987, 0.8206, 0.0503], ["Se", 0.1677, 0.4879, 0.989], ["Se", 0.1657, 0.4882, 0.1171], ["Mo", 0.5011, 0.3225, 0.0516], ["Se", 0.1658, 0.9897, 0.9894], ["Se", 0.1671, 0.9896, 0.1173], ["Mo", 0.6668, 0.6547, 0.0517], ["Se", 0.3322, 0.3208, 0.9893], ["Se", 0.3329, 0.3224, 0.1162], ["Mo", 0.8341, 0.9863, 0.0501], ["Se", 0.4993, 0.6532, 0.9871], ["Se", 0.5005, 0.6571, 0.1162], ["Mo", 0.6682, 0.1556, 0.0502], ["Se", 0.3299, 0.8202, 0.9869], ["Se", 0.3354, 0.823, 0.1164], ["Mo", 0.8314, 0.4874, 0.0521], ["Se", 0.4989, 0.1545, 0.9862], ["Se", 0.5015, 0.1555, 0.114], ["Mo", 0.9981, 0.8226, 0.0532], ["Se", 0.6662, 0.488, 0.9868], ["Se", 0.6657, 0.488, 0.1166], ["Mo", 0.9993, 0.3216, 0.052], ["Se", 0.6669, 0.9878, 0.9858], ["Se", 0.6672, 0.9852, 0.1124], ["La", 0.2961, 0.5463, 0.5162], ["N", 0.5845, 0.5336, 0.3751], ["La", 0.7347, 0.1677, 0.5746], ["La", 0.7641, 0.0744, 0.4068], ["La", 0.16, 0.1959, 0.2402], ["O", 0.1684, 0.5597, 0.7897], ["O", 0.8081, 0.9624, 0.7596], ["O", 0.5571, 0.873, 0.8338], ["Y", 0.2285, 0.6786, 0.3983], ["La", 0.9838, 0.8006, 0.6388], ["N", 0.6904, 0.6281, 0.7624], ["La", 0.7931, 0.0221, 0.8458], ["O", 0.9179, 0.218, 0.6286], ["O", 0.7297, 0.1548, 0.7945], ["Y", 0.8087, 0.1213, 0.2709], ["O", 0.9624, 0.6237, 0.586], ["O", 0.4991, 0.3467, 0.716], ["O", 0.4912, 0.3316, 0.5538], ["N", 0.1344, 0.5971, 0.4832], ["Y", 0.1415, 0.4838, 0.2941], ["O", 0.316, 0.4212, 0.4532], ["La", 0.0861, 0.1803, 0.5943], ["O", 0.4179, 0.5857, 0.784], ["La", 0.2937, 0.1224, 0.7265], ["O", 0.5017, 0.0294, 0.5809], ["O", 0.9989, 0.8202, 0.4825], ["La", 0.4779, 0.0806, 0.3594], ["La", 0.4909, 0.3877, 0.4538], ["O", 0.7624, 0.9, 0.2656], ["O", 0.4303, 0.5976, 0.6742], ["La", 0.5883, 0.7477, 0.7318], ["N", 0.9331, 0.7391, 0.3484], ["La", 0.9064, 0.8217, 0.7772], ["N", 0.6962, 0.6102, 0.6332], ["O", 0.1594, 0.109, 0.5205], ["O", 0.2613, 0.1819, 0.6411], ["O", 0.3761, 0.991, 0.2695], ["N", 0.0078, 0.5787, 0.2708], ["Y", 0.9136, 0.9284, 0.3389], ["O", 0.0408, 0.0437, 0.4085], ["N", 0.7542, 0.863, 0.409], ["O", 0.2368, 0.3486, 0.3119], ["La", 0.3394, 0.0941, 0.568], ["La", 0.4846, 0.0273, 0.8092], ["O", 0.723, 0.9841, 0.5232], ["Y", 0.505, 0.1829, 0.2328], ["La", 0.1297, 0.8206, 0.2931], ["La", 0.7983, 0.1273, 0.7106], ["Y", 0.1123, 0.7507, 0.5276], ["O", 0.0727, 0.4632, 0.3762], ["O", 0.2987, 0.9345, 0.4996], ["La", 0.4361, 0.4254, 0.6316], ["La", 0.1653, 0.7461, 0.7461], ["O", 0.3902, 0.962, 0.7267], ["La", 0.9414, 0.3993, 0.8165], ["N", 0.7142, 0.4089, 0.8382], ["La", 0.491, 0.9109, 0.496], ["N", 0.013, 0.2942, 0.2381], ["N", 0.6396, 0.0952, 0.2172], ["O", 0.9462, 0.6202, 0.7001], ["La", 0.512, 0.442, 0.8012], ["O", 0.2344, 0.4056, 0.5921], ["La", 0.203, 0.0015, 0.4333], ["O", 0.2045, 0.6357, 0.6782], ["O", 0.9111, 0.9293, 0.5885], ["O", 0.2534, 0.876, 0.3752], ["O", 0.4456, 0.7444, 0.564], ["O", 0.3837, 0.2789, 0.2401], ["O", 0.9637, 0.2267, 0.4607], ["O", 0.594, 0.2917, 0.3044], ["O", 0.9268, 0.1407, 0.3406], ["La", 0.1381, 0.8446, 0.8761], ["Y", 0.9455, 0.4149, 0.4575], ["La", 0.538, 0.7154, 0.3703], ["O", 0.013, 0.7204, 0.8142], ["La", 0.1659, 0.1929, 0.8513], ["La", 0.9883, 0.4701, 0.6432], ["O", 0.7537, 0.3601, 0.6411], ["La", 0.7311, 0.4894, 0.5613], ["La", 0.2304, 0.463, 0.7275], ["O", 0.1067, 0.5973, 0.886], ["N", 0.3347, 0.6836, 0.3169], ["La", 0.8024, 0.6771, 0.4318], ["La", 0.3423, 0.6578, 0.8533], ["O", 0.4108, 0.7222, 0.4402], ["La", 0.487, 0.8676, 0.2579], ["N", 0.6191, 0.9974, 0.3283], ["O", 0.2048, 0.8707, 0.6059], ["O", 0.808, 0.4698, 0.4196], ["O", 0.6331, 0.9154, 0.6595], ["La", 0.6712, 0.783, 0.5844], ["Y", 0.7231, 0.4985, 0.699], ["La", 0.8151, 0.5046, 0.3302], ["O", 0.8208, 0.3545, 0.5283], ["O", 0.2423, 0.2759, 0.7703], ["O", 0.986, 0.2366, 0.8482], ["La", 0.9247, 0.9866, 0.4914], ["O", 0.6675, 0.6268, 0.512], ["O", 0.0768, 0.9924, 0.2793], ["O", 0.3584, 0.4372, 0.8746], ["O", 0.0899, 0.9144, 0.7184], ["N", 0.3656, 0.2183, 0.3921], ["O", 0.295, 0.8282, 0.8304], ["O", 0.986, 0.9651, 0.8515], ["La", 0.1384, 0.2764, 0.3961], ["Y", 0.4402, 0.3607, 0.3231], ["La", 0.3978, 0.8351, 0.6389], ["O", 0.2987, 0.0808, 0.827], ["O", 0.5778, 0.0886, 0.4381], ["O", 0.9731, 0.3499, 0.7281], ["H", 0.9805, 0.5489, 0.2329], ["H", 0.6848, 0.1246, 0.1818], ["H", 0.9898, 0.3257, 0.2045], ["H", 0.7931, 0.8702, 0.2368], ["H", 0.6858, 0.3493, 0.8709], ["H", 0.3807, 0.4359, 0.9107], ["H", 0.7631, 0.5047, 0.8532], ["H", 0.0848, 0.5678, 0.9214]]}, "structure_after_r2scan": {"lattice_angstrom": [[11.46, 0.0, 0.0], [-5.73, 9.924, 0.0], [0.0, 0.0, 25.685]], "sites_fractional": [["Mo", 0.2247, 0.6844, 0.0534], ["Se", 0.8909, 0.3497, 0.9879], ["Se", 0.8896, 0.3489, 0.1163], ["Mo", 0.3928, 0.0155, 0.053], ["Se", 0.0588, 0.6848, 0.9886], ["Se", 0.0564, 0.6821, 0.1183], ["Mo", 0.2251, 0.1859, 0.0533], ["Se", 0.8927, 0.8482, 0.987], ["Se", 0.8905, 0.8505, 0.1172], ["Mo", 0.3915, 0.5164, 0.0531], ["Se", 0.0606, 0.1855, 0.987], ["Se", 0.0561, 0.1822, 0.1172], ["Mo", 0.5577, 0.8503, 0.0519], ["Se", 0.2263, 0.5182, 0.9894], ["Se", 0.224, 0.5158, 0.1181], ["Mo", 0.5587, 0.3522, 0.0513], ["Se", 0.2258, 0.0184, 0.9902], ["Se", 0.2251, 0.0173, 0.118], ["Mo", 0.7257, 0.6833, 0.0521], ["Se", 0.3909, 0.3498, 0.9885], ["Se", 0.3932, 0.3518, 0.1177], ["Mo", 0.8934, 0.0162, 0.0505], ["Se", 0.5574, 0.6824, 0.9876], ["Se", 0.5588, 0.6843, 0.1171], ["Mo", 0.7242, 0.181, 0.0516], ["Se", 0.3898, 0.8488, 0.9876], ["Se", 0.3939, 0.8508, 0.1183], ["Mo", 0.8904, 0.5176, 0.0522], ["Se", 0.5572, 0.1824, 0.9873], ["Se", 0.5591, 0.1857, 0.1156], ["Mo", 0.057, 0.8487, 0.0536], ["Se", 0.7253, 0.5177, 0.9868], ["Se", 0.7243, 0.5169, 0.117], ["Mo", 0.0582, 0.3493, 0.0526], ["Se", 0.7246, 0.0152, 0.9864], ["Se", 0.7268, 0.0144, 0.1155], ["La", 0.2848, 0.536, 0.5164], ["N", 0.5704, 0.4869, 0.3699], ["La", 0.7164, 0.142, 0.5803], ["La", 0.7499, 0.0369, 0.4023], ["La", 0.1164, 0.1619, 0.2494], ["O", 0.1597, 0.5732, 0.788], ["O", 0.7975, 0.9761, 0.7601], ["O", 0.5413, 0.872, 0.8277], ["Y", 0.1967, 0.6515, 0.4018], ["La", 0.9743, 0.799, 0.6379], ["N", 0.675, 0.6485, 0.7596], ["La", 0.7816, 0.0288, 0.8446], ["O", 0.9114, 0.2193, 0.6322], ["O", 0.7153, 0.166, 0.8004], ["Y", 0.7813, 0.1041, 0.268], ["O", 0.9519, 0.6212, 0.5862], ["O", 0.4879, 0.3588, 0.7152], ["O", 0.4807, 0.3363, 0.553], ["N", 0.113, 0.574, 0.4865], ["Y", 0.1094, 0.4527, 0.2978], ["O", 0.3253, 0.4335, 0.4428], ["La", 0.0781, 0.1815, 0.6033], ["O", 0.4009, 0.5935, 0.7804], ["La", 0.2881, 0.129, 0.7246], ["O", 0.4842, 0.0292, 0.5757], ["O", 0.9834, 0.807, 0.4883], ["La", 0.4561, 0.0523, 0.3602], ["La", 0.4765, 0.3539, 0.4482], ["O", 0.7432, 0.8869, 0.2559], ["O", 0.4487, 0.6418, 0.6652], ["La", 0.575, 0.7751, 0.7359], ["N", 0.9162, 0.7166, 0.3539], ["La", 0.8943, 0.8305, 0.7732], ["N", 0.6846, 0.5908, 0.6313], ["O", 0.1363, 0.1174, 0.5224], ["O", 0.2653, 0.1861, 0.6396], ["O", 0.3501, 0.9482, 0.2679], ["N", 0.9712, 0.5423, 0.2751], ["Y", 0.8739, 0.887, 0.3322], ["O", 0.9856, 0.0056, 0.4097], ["N", 0.7021, 0.8117, 0.3963], ["O", 0.2124, 0.3257, 0.3155], ["La", 0.3242, 0.0949, 0.5623], ["La", 0.4688, 0.0286, 0.8112], ["O", 0.702, 0.9673, 0.5249], ["Y", 0.4641, 0.1387, 0.2314], ["La", 0.1034, 0.7864, 0.2924], ["La", 0.7798, 0.1516, 0.7114], ["Y", 0.1072, 0.7433, 0.5292], ["O", 0.0412, 0.4349, 0.3792], ["O", 0.2802, 0.9316, 0.4926], ["La", 0.434, 0.4332, 0.6332], ["La", 0.1498, 0.753, 0.7478], ["O", 0.375, 0.9622, 0.7302], ["La", 0.935, 0.4076, 0.8156], ["N", 0.7109, 0.4298, 0.8215], ["La", 0.4765, 0.907, 0.4941], ["N", 0.9884, 0.2757, 0.2329], ["N", 0.6102, 0.0637, 0.2089], ["O", 0.9331, 0.6341, 0.7042], ["La", 0.4989, 0.4595, 0.7973], ["O", 0.2187, 0.4104, 0.6007], ["La", 0.1572, 0.9619, 0.4255], ["O", 0.1893, 0.6441, 0.6775], ["O", 0.893, 0.9286, 0.5939], ["O", 0.2305, 0.8475, 0.3732], ["O", 0.417, 0.739, 0.561], ["O", 0.3397, 0.2321, 0.2381], ["O", 0.9378, 0.2073, 0.4609], ["O", 0.5583, 0.2505, 0.3013], ["O", 0.9152, 0.1107, 0.3297], ["La", 0.1249, 0.8844, 0.8744], ["Y", 0.9158, 0.3901, 0.4655], ["La", 0.4832, 0.6441, 0.3782], ["O", 0.9988, 0.7342, 0.8182], ["La", 0.1541, 0.2126, 0.845], ["La", 0.9721, 0.4621, 0.6392], ["O", 0.7477, 0.3381, 0.662], ["La", 0.7203, 0.4928, 0.5574], ["La", 0.2224, 0.479, 0.7211], ["O", 0.0852, 0.5479, 0.888], ["N", 0.3066, 0.6476, 0.3197], ["La", 0.7866, 0.6755, 0.4365], ["La", 0.3225, 0.6597, 0.852], ["O", 0.3842, 0.7121, 0.4423], ["La", 0.4715, 0.8353, 0.2631], ["N", 0.6063, 0.9871, 0.3243], ["O", 0.1947, 0.8738, 0.6027], ["O", 0.7735, 0.4562, 0.435], ["O", 0.6257, 0.9509, 0.6566], ["La", 0.6473, 0.7725, 0.5909], ["Y", 0.7157, 0.4962, 0.7039], ["La", 0.781, 0.4776, 0.3404], ["O", 0.8215, 0.3492, 0.5428], ["O", 0.2304, 0.2857, 0.7644], ["O", 0.971, 0.2419, 0.8523], ["La", 0.9107, 0.9775, 0.5012], ["O", 0.6669, 0.6519, 0.5179], ["O", 0.0399, 0.9458, 0.2755], ["O", 0.3449, 0.4455, 0.8742], ["O", 0.0822, 0.9273, 0.7163], ["N", 0.3311, 0.1875, 0.3912], ["O", 0.2785, 0.837, 0.8398], ["O", 0.9791, 0.979, 0.8504], ["La", 0.1174, 0.253, 0.4013], ["Y", 0.41, 0.3233, 0.3199], ["La", 0.3836, 0.8368, 0.6374], ["O", 0.2831, 0.0897, 0.8283], ["O", 0.5853, 0.0852, 0.4328], ["O", 0.9757, 0.3582, 0.7296], ["H", 0.9315, 0.507, 0.2388], ["H", 0.6868, 0.1282, 0.1848], ["H", 0.9677, 0.3288, 0.2061], ["H", 0.7725, 0.8606, 0.2251], ["H", 0.6784, 0.3625, 0.852], ["H", 0.3728, 0.4411, 0.9093], ["H", 0.7613, 0.5228, 0.8387], ["H", 0.0605, 0.4901, 0.918]]}, "definitions": "The barrier for holes is the channel's valence edge less the insulator's, and that for electrons is the insulator's conduction edge less the channel's. By our own rule, the glass's valence edge passes over one filled level for every 20 anions, which in oxides usually puts it 0.2 to 0.7 eV under the highest, and with nitrogen can put it further. Its conduction edge passes over up to as many empty levels that are spread over fewer than ten atoms.", "notes_on_the_results": {"why_null": "Most of this design's stacks have no gap, so charge can cross their interfaces and pin the line-up. The mean barriers are left null, as are those of each stack with no gap."}, "run_times": ["r²SCAN and HSE06 on the channel in our DFT code, 2 runs (3 to 12 atoms): 10 to 58 s each on 16 vCPUs (AMD EPYC).", "melt, quench and vibrations of the glass with PET-MAD, 6 runs (92 atoms): 670 to 2,050 s each on 4 vCPUs (AMD EPYC, Intel Xeon).", "r²SCAN relaxation of the glass in our DFT code, 6 runs (92 atoms): 387 to 1,083 s each on 16 vCPUs (AMD EPYC, Intel Xeon).", "levels of the glass in our DFT code, once with HSE06 and twice with dielectric-dependent PBE0, 6 runs (92 atoms): 293 to 588 s each on 16 vCPUs (AMD EPYC, Intel Xeon).", "melt and quench of the film with PET-MAD, 16 runs (118 atoms): 1,355 to 2,340 s each on 4 vCPUs (AMD EPYC).", "relaxation of the sheet on the film with PET-MAD and D3, 16 runs (154 atoms): 227 to 676 s each on 4 vCPUs (AMD EPYC, Intel Xeon).", "r²SCAN+rVV10 relaxation of the stack in our DFT code, 16 runs (154 atoms): 108 to 465 s each on 16 vCPUs (AMD EPYC, Intel Xeon)."]}